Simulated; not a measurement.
{"formula": "NaSmS2", "space_group": "R-3m", "property": "large polarons", "method": {"name": "r²SCAN, by Fröhlich's model and Feynman's solution of it, from the band masses, the Born charges and the vibrations at Γ", "program": "our DFT code", "known_error": "In our tests on six simple semiconductors and halides, the electrons' coupling lay within 20% of the value that follows from measurements in five (listed by Devreese, arXiv:cond-mat/0004497) and was half of it in CuCl (whose measured phonon we took from memory), and holes, edges of d or f bands and compounds of Pb, Bi or Po weren't tested; none of those tests used our PAW files with 4f in the core."}, "notes": ["With 4f held in the core, the band edges are those of the other electrons, and the real crystal may have a 4f level between them.", "Masses are in electron masses, at the polar phonons' energy from each band edge, and α is the Fröhlich coupling. The model leaves out short-range forces, which can trap a carrier whatever its α.", "Here k is in the reciprocal vectors of the cell that is given.", "The remaining notes are on the crystal's structure and ground state.", "Sm is calculated as trivalent, with its 4f electrons held in the core, so their moment and levels are left out. Its PAW file is pslibrary's, regenerated with an added f projector that was set by agreement with VASP.", "Sm's empty 4f level may really lie below the conduction band, and narrow the gap.", "The gap in r²SCAN is usually too narrow, unless a real 4f level lies inside it."], "caution": "The crystal's structure or ground state is in some doubt; see the notes after the results.", "structure": {"cell": {"a": 4.063, "c": 19.901}, "sites": [["Na", "3a", 0, 0, 0], ["Sm", "3b", 0, 0, 0.5], ["S", "6c", 0, 0, 0.2443]], "relaxed_in": "r²SCAN", "starting_structure": "a calculated one from the Materials Project"}, "values": {"electron_frohlich_coupling": 1.92, "electron_polaron_binding_meV": 73, "electron_polaron_mass_m_e": 0.81, "hole_frohlich_coupling": null, "hole_polaron_binding_meV": null, "hole_polaron_mass_m_e": null, "mean_longitudinal_polar_phonon_meV": 37}, "ground_state": {"method": "r²SCAN", "program": "our DFT code", "energy_above_hull_meV_per_atom": 0, "magnetic_order_without_4f_moments": "none"}, "notes_on_the_results": {"notes": ["ε∞ is 4.90 and ε₀ is 13.7, and 1/ε∞ − 1/ε₀, as a mean over directions, is 0.130. The longitudinal polar modes that screen most lie at about 38 meV.", "Electrons, at the zone-boundary point k = (0, 0.5, 1): the conductivity mass is 0.54, and α uses ⟨√m⟩² = 0.59. Summed over the polar modes, α is 1.92, and with a mean phonon of 37 meV the length √(ħ/2mω) is 13.2 Å. The polaron is bound by 72.9 meV, and its mass is 0.81. With the band's anisotropy, the coupling adds to the polaron's mass, to first order, as α = 2.17 would in a round band. By direction and band, the masses run from about 0.34 to 1.7 or more, so one mass stands for them only roughly.", "Holes, at Γ: the conductivity mass is 1.2, and α uses ⟨√m⟩² = 1.4, over 2 bands. Summed over the polar modes, α is 2.99, and with a mean phonon of 37 meV the length √(ħ/2mω) is 8.5 Å. The polaron is bound by 116 meV, and its mass is 2.5. With the band's anisotropy, the coupling adds to the polaron's mass, to first order, as α = 3.46 would in a round band. The bands' mixing, which is left out, would make the polaron heavier. By direction and band, the masses run from about 0.31 to 9.1 or more, so one mass stands for them only roughly. The conductivity mass and the polaron's mass are unsure, since they depend on how the band is interpolated and averaged between the calculated directions. The band is no ellipsoid, and by a rough estimate its warping could change the polaron's mass by over a fifth. None of these numbers for the holes counts as a value, since in some directions their band turns back short of the energy at which its mass is fitted, so that the fitted masses jump from one direction to the next, and since in r²SCAN another valley, or a flat stretch of the band, lies within 0.05 eV of their edge, and the model leaves that out.", "Each band within 0.12 eV of an edge is calculated out to 0.4 Å⁻¹ from it, and interpolated smoothly between the calculated directions. The conductivity mass is from the carriers' mean squared speed in those bands, by Boltzmann's weights. Their kT is set to two fifths of the phonons' energy, so that a parabolic band's current would be carried at that energy.", "For the coupling and the range of masses, a band is taken as a parabola in each direction, which understates α and the polaron's mass where it flattens further out. Where it doesn't reach the phonons' energy, the parabola is fitted where it comes nearest to that, and is rough. In the coupling, a split-off band counts by its Boltzmann factor at 300 K, or is left out if it's over 0.04 eV away and flat in some direction. A polaron's mass is the conductivity mass times the factor that Feynman's whole solution gives for the ellipsoid that best fits its band.", "The remaining notes are on the crystal's structure and ground state.", "Learned potentials relaxed some other structures of this formula and put them higher, and DFT didn't calculate them, so one may still be lower."]}, "run_times": {"this_property": ["Our DFT code, r²SCAN DFPT Γ-point phonons, permittivity and Born charges with their ground state (4 atoms, 108 k-points, 256-point k-mesh for the field's response in a reduced basis, 400-point k-mesh for the sum of the electric susceptibility): 97 s on 4 vCPUs (AMD EPYC).", "Our DFT code, r²SCAN single point with band energies, 2 runs (4 atoms, 108 k-points): 6 s (bands at 98 k-points) and 6 s (bands at 56 k-points) on 4 vCPUs (AMD EPYC).", "Together these used 7.3 vCPU-minutes."]}}